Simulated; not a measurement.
{"material": "Ce(111) on Pb-ended PbTiO₃(100) (tetragonal perovskite structure)", "family": "metal films on ceramics with which they would react", "design": {"metal": "Ce(111)", "substrate": "PbTiO3(100):Pb"}, "interface": "Ce(111) on Pb-ended PbTiO₃(100) (tetragonal perovskite structure)", "metal_structure": "fcc", "model": "A clean film on a clean face, at 0 K. It is strained to a common cell with at least six of its atoms to a layer, and never to a smaller one or a multiple of that, even where the two lattices match, so it usually meets the face at many different sites. The work of adhesion is the work to part them, or twice the metal's surface energy if that is less. The contact angle follows from it by the Young–Dupré equation.", "method": "r²SCAN+rVV10 with PAW at 450 eV, in the DFT code. The learned potential PET-MAD searched for the face's reconstruction and the film's placing, and DFT relaxed the lowest that it found, with the ceramic's lower half held and the film's outer layers rigid. There is no dipole correction. Each material's crystal and surface energy, and an insulator's band edges, were calculated once beforehand, and aren't among this design's timed runs.", "check_against_measurements": {"summary": "This method failed its check. On 45 pairs that would react, changes in the work of adhesion were 1.3 J/m² from those of liquid drops, mostly read at second hand, where 0.45 was allowed and predicting none gives 0.94. Under half of the large changes had the right sign. The drops' works were divided by 0.78, for temperature. A real drop lies on the products of its reaction, while this film lies on the unreacted crystal. The angle was not scored, and the height and any barrier are unchecked.", "properties": {}}, "warnings": ["This face's ending names its highest atoms, or an ionic crystal's highest cation, which needn't make up its whole outer plane.", "A barrier below about 1 eV may be no barrier at all, since r²SCAN's Fermi level stops near its own conduction edge, which lies up to 0.8 eV below HSE06's.", "There is no Hubbard U, and no spin unless the metal is a magnet, so electrons that pass to the oxide's cations are poorly described.", "There is no spin–orbit coupling, which weakens the bonds of metallic bismuth, and lowers the conduction edge of a compound of lead or bismuth."], "caution": "Some of these results are doubtful; see the notes after them.", "work_of_adhesion_J_per_m2": 1.42, "work_to_part_J_per_m2": 1.42, "work_to_part_before_sides_relax_J_per_m2": 2.53, "work_to_part_by_PET_MAD_J_per_m2": 1.33, "given_back_as_sides_relax_J_per_m2": {"film": 0.53, "ceramic": 0.57}, "contact_angle_degrees": 91, "metal_surface_energy_J_per_m2": 1.44, "ceramic_surface_energy_mean_of_both_faces_J_per_m2": 1.07, "first_layer_above_highest_ceramic_atom_angstrom": 2.58, "first_layer_to_nearest_ceramic_atom": {"Ce–Ti": {"least_angstrom": 4.14, "mean_angstrom": 4.91, "film_atoms": 7, "film_atoms_near_the_least": 4, "near_means_within_angstrom": 0.35}, "Ce–O": {"least_angstrom": 2.17, "mean_angstrom": 3.04, "film_atoms": 7, "film_atoms_near_the_least": 4, "near_means_within_angstrom": 0.35}, "Ce–Pb": {"least_angstrom": 3.24, "mean_angstrom": 3.44, "film_atoms": 7, "film_atoms_near_the_least": 7, "near_means_within_angstrom": 0.35}}, "in_the_top_angstrom_of_a_cell_of_the_bare_face": "1 Pb and 1 O", "area_angstrom2": 65.3, "film_principal_strains": [0.0351, -0.0248], "angle_as_laid_between_film_shortest_in_plane_bond_and_face_shortest_repeat_degrees": 10.3, "k_mesh": [4, 3, 1], "electron_barrier_with_HSE06_edges_eV": 0.7, "ceramic_HSE06_gap_on_its_mesh_eV": 2.93, "barrier_range_over_the_middle_atoms_eV": 0.17, "barrier_definition": "The bulk's HSE06 conduction edge, lined up on the electrostatic potential at the slab's middle atoms, less the slab's r²SCAN+rVV10 Fermi level. The range is the span of those atoms' line-ups. That span is between single sites of a thin, relaxed slab, and isn't the mean's error. In 173 test designs the innermost atoms alone moved the mean by at most about 0.25 eV.", "bulk_HSE06_and_r2SCAN_edges_seconds_on_16_CPUs": 9, "crystals": ["PbTiO₃ is indexed in P4mm, with a = 3.874 Å, c = 4.215 Å, as DFT relaxed it. It started from the Crystallography Open Database's entry 2107521, which PET-MAD relaxed first."], "structure_relaxed_by_PET_MAD": {"cell_angstrom": [[0.0, 8.43, 0.0], [-7.749, -4.215, 0.0], [0.0, 0.0, 31.849]], "elements": ["Ti", "Ti", "Ti", "Ti", "O", "O", "O", "O", "O", "O", "O", "O", "Pb", "Pb", "Pb", "Pb", "O", "O", "O", "O", "Ti", "Ti", "Ti", "Ti", "O", "O", "O", "O", "O", "O", "O", "O", "Pb", "Pb", "Pb", "Pb", "O", "O", "O", "O", "Ti", "Ti", "Ti", "Ti", "O", "O", "O", "O", "O", "O", "O", "O", "Pb", "Pb", "Pb", "Pb", "O", "O", "O", "O", "Ce", "Ce", "Ce", "Ce", "Ce", "Ce", "Ce", "Ce", "Ce", "Ce", "Ce", "Ce", "Ce", "Ce", "Ce", "Ce", "Ce", "Ce", "Ce", "Ce", "Ce", "Ce", "Ce", "Ce", "Ce", "Ce", "Ce", "Ce"], "positions_angstrom": [[-1.937, 1.942, 5.698], [-1.937, 6.157, 5.698], [-5.812, -2.273, 5.698], [-5.812, 1.942, 5.698], [-1.938, 3.693, 5.649], [-1.938, -0.522, 5.649], [-5.812, -0.522, 5.649], [-5.812, 3.693, 5.649], [-3.875, 1.622, 5.5], [-3.875, 5.837, 5.5], [-0.0, 1.622, 5.5], [-0.0, 5.837, 5.5], [-3.874, -0.057, 7.38], [-3.874, 4.158, 7.38], [0.0, 8.373, 7.38], [0.0, 4.158, 7.38], [-1.938, 1.634, 7.504], [-1.938, 5.849, 7.504], [-5.812, -2.581, 7.504], [-5.812, 1.634, 7.504], [-1.937, 1.966, 9.474], [-1.937, 6.181, 9.474], [-5.812, -2.249, 9.474], [-5.812, 1.966, 9.474], [-1.937, 3.73, 9.474], [-1.937, -0.485, 9.474], [-5.812, -0.485, 9.474], [-5.812, 3.73, 9.474], [-3.874, 1.606, 9.474], [-3.874, 5.821, 9.474], [0.0, 1.606, 9.474], [0.0, 5.821, 9.474], [-3.879, 0.009, 11.318], [-3.87, 4.229, 11.347], [0.003, 0.016, 11.341], [-0.0, 4.235, 11.345], [-1.938, 1.601, 11.415], [-1.932, 5.816, 11.417], [-5.815, -2.623, 11.41], [-5.814, 1.614, 11.418], [-1.935, 1.954, 13.345], [-1.922, 6.149, 13.357], [-5.791, -2.261, 13.34], [-5.834, 1.947, 13.356], [-1.954, 3.718, 13.365], [-1.967, -0.511, 13.393], [-5.764, -0.492, 13.339], [-5.809, 3.711, 13.39], [-3.881, 1.553, 13.382], [-3.864, 5.807, 13.38], [-7.751, -2.628, 13.387], [-7.744, 1.588, 13.382], [-3.864, -0.066, 15.07], [-3.85, 4.189, 15.286], [0.059, 0.07, 15.263], [-0.035, 4.159, 15.307], [-1.989, 1.558, 15.307], [-1.919, 5.834, 15.345], [-5.791, -2.554, 15.292], [-5.8, 1.579, 15.356], [-7.632, 4.657, 18.674], [-5.815, 1.874, 17.549], [-5.66, 6.216, 17.531], [-9.585, 1.91, 17.565], [-8.444, 8.048, 18.638], [-12.104, -0.197, 18.647], [-9.806, 5.922, 17.578], [-6.265, 7.4, 20.918], [-5.397, 4.195, 21.171], [-4.361, 9.465, 20.778], [-8.902, 4.825, 21.124], [-7.396, 1.986, 20.847], [-10.658, 2.648, 20.614], [-9.719, 7.958, 21.036], [-6.22, 9.126, 23.682], [-5.113, 6.115, 23.682], [-4.006, 3.104, 23.682], [-8.434, 6.717, 23.682], [-7.326, 3.706, 23.682], [-10.647, 4.308, 23.682], [-9.54, 1.298, 23.682], [-6.958, 5.513, 26.349], [-5.851, 2.502, 26.349], [-4.744, 7.921, 26.349], [-9.171, 3.104, 26.349], [-8.065, 8.524, 26.349], [-11.385, 0.696, 26.349], [-10.278, 6.115, 26.349]]}, "structure_relaxed_by_DFT": {"cell_angstrom": [[0.0, 8.43, 0.0], [-7.749, -4.215, 0.0], [0.0, 0.0, 31.849]], "elements": ["Ti", "Ti", "Ti", "Ti", "O", "O", "O", "O", "O", "O", "O", "O", "Pb", "Pb", "Pb", "Pb", "O", "O", "O", "O", "Ti", "Ti", "Ti", "Ti", "O", "O", "O", "O", "O", "O", "O", "O", "Pb", "Pb", "Pb", "Pb", "O", "O", "O", "O", "Ti", "Ti", "Ti", "Ti", "O", "O", "O", "O", "O", "O", "O", "O", "Pb", "Pb", "Pb", "Pb", "O", "O", "O", "O", "Ce", "Ce", "Ce", "Ce", "Ce", "Ce", "Ce", "Ce", "Ce", "Ce", "Ce", "Ce", "Ce", "Ce", "Ce", "Ce", "Ce", "Ce", "Ce", "Ce", "Ce", "Ce", "Ce", "Ce", "Ce", "Ce", "Ce", "Ce"], "positions_angstrom": [[-1.937, 1.942, 5.698], [-1.937, 6.157, 5.698], [-5.812, -2.273, 5.698], [-5.812, 1.942, 5.698], [-1.938, 3.693, 5.649], [-1.938, -0.522, 5.649], [-5.812, -0.522, 5.649], [-5.812, 3.693, 5.649], [-3.875, 1.622, 5.5], [-3.875, 5.837, 5.5], [-0.0, 1.622, 5.5], [-0.0, 5.837, 5.5], [-3.874, -0.057, 7.38], [-3.874, 4.158, 7.38], [0.0, 8.373, 7.38], [0.0, 4.158, 7.38], [-1.938, 1.634, 7.504], [-1.938, 5.849, 7.504], [-5.812, -2.581, 7.504], [-5.812, 1.634, 7.504], [-1.937, 1.966, 9.474], [-1.937, 6.181, 9.474], [-5.812, -2.249, 9.474], [-5.812, 1.966, 9.474], [-1.937, 3.73, 9.474], [-1.937, -0.485, 9.474], [-5.812, -0.485, 9.474], [-5.812, 3.73, 9.474], [-3.874, 1.606, 9.474], [-3.874, 5.821, 9.474], [0.0, 1.606, 9.474], [0.0, 5.821, 9.474], [-3.869, -0.001, 11.333], [-3.87, 4.223, 11.391], [0.008, 0.02, 11.388], [0.008, 4.233, 11.384], [-1.961, 1.611, 11.391], [-1.953, 5.821, 11.393], [-5.795, -2.609, 11.394], [-5.789, 1.627, 11.396], [-1.899, 1.987, 13.319], [-1.911, 6.138, 13.341], [-5.789, -2.268, 13.344], [-5.831, 1.978, 13.329], [-1.972, 3.757, 13.307], [-2.016, -0.501, 13.34], [-5.727, -0.479, 13.333], [-5.783, 3.746, 13.355], [-3.878, 1.574, 13.369], [-3.872, 5.854, 13.398], [-7.751, -2.558, 13.271], [-7.736, 1.667, 13.269], [-3.823, -0.111, 14.957], [-3.773, 4.074, 15.425], [0.092, -0.072, 15.336], [0.024, 4.044, 15.363], [-1.94, 1.584, 15.266], [-1.845, 5.94, 15.318], [-5.921, -2.422, 15.317], [-5.853, 1.596, 15.331], [-7.924, 4.295, 18.767], [-5.701, 1.772, 17.492], [-5.664, 6.148, 17.496], [-9.663, 1.96, 17.476], [-8.422, 8.117, 18.712], [-12.061, -0.228, 18.621], [-9.677, 5.956, 17.495], [-6.156, 7.405, 21.0], [-5.251, 4.378, 21.111], [-4.379, 9.329, 20.308], [-8.844, 5.165, 21.147], [-7.718, 2.001, 21.133], [-10.655, 2.725, 20.078], [-9.822, 7.983, 21.048], [-6.271, 9.361, 23.581], [-5.164, 6.35, 23.581], [-4.057, 3.34, 23.581], [-8.485, 6.952, 23.581], [-7.378, 3.942, 23.581], [-10.699, 4.544, 23.581], [-9.592, 1.533, 23.581], [-7.009, 5.748, 26.249], [-5.902, 2.737, 26.249], [-4.795, 8.157, 26.249], [-9.223, 3.34, 26.249], [-8.116, 8.759, 26.249], [-11.437, 0.931, 26.249], [-10.33, 6.35, 26.249]]}, "notes_on_the_results": {"warnings": ["The first layer's atoms have moved sideways against one another by 0.7 Å in rms, so that layer has turned or rearranged under the rest of the film, and the results are for that structure. In PET-MAD this placing takes 1.33 J/m² to part, against a median of 1.32 for all 16.", "The ceramic's top, from which the height is taken, is at its highest Pb, and 0.20 Å above the bare face's. Of the atoms in its outer 1 Å, 3 of 4 Pb have risen by 0.13 to 0.22 Å, 1 of 4 O has risen by 0.12 Å and 1 of 4 Pb has sunk by 0.24 Å. The rest have kept their heights within 0.1 Å.", "By PET-MAD's energies of known phases, these two would react, by 0.81 eV an atom. This is their contact before any new phase has grown."]}, "run_times": ["search of a film's placings with PET-MAD (88 atoms): 84 s on 16 vCPUs (Intel Xeon).", "r²SCAN+rVV10 relaxation of a slab, 6 runs (28 to 88 atoms): 2,301 to 5,355 s each on 16 vCPUs (AMD EPYC, Intel Xeon).", "r²SCAN+rVV10 relaxation of a slab, 2 runs (60 atoms): 129 to 1,105 s each on 16 vCPUs (AMD EPYC, Intel Xeon).", "r²SCAN+rVV10 levels of a slab (88 atoms): 1,087 s on 16 vCPUs (Intel Xeon)."]}